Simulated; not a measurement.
{"formula": "Ti2Ni", "space_group": "Fd-3m", "property": "phonon-limited electrical resistivity", "method": {"name": "An attempt at harmonic phonons and their coupling to the electrons by linear response in r²SCAN, without spin–orbit coupling, and then at the Boltzmann equation, whose result our own script scales to the converged plasma energy", "program": "dft", "known_error": "In our tests it gave 0.35 to 1.6 times the measured resistivities of 37 compounds, and typically 0.85 times."}, "notes": ["The DFT code relaxed the crystal again in r²SCAN, where its volume is the same. Linear response gave its harmonic phonons and their coupling to the electrons, on a mesh that stands for a supercell 11 Å wide. The electrons' smearing of 0.4 eV, with which the phonons were calculated, can hide a weak charge-density wave."], "caution": "Some of these results are doubtful; see the notes after them.", "values": {"resistivity_300K_microohm_cm": null}, "structure": {"origin_choice": 2, "cell": {"a": 11.24}, "sites": [["Ti", "16c", 0, 0, 0], ["Ti", "48f", 0.4385, 0.125, 0.125], ["Ni", "32e", 0.2165, 0.2165, 0.2165]], "relaxed_in": "r²SCAN", "starting_structure": "a measured one from the Crystallography Open Database"}, "ground_state": {"method": "r²SCAN", "program": "dft", "energy_above_hull_meV_per_atom": 0, "magnetic_order": "ferromagnetic", "kind_of_order_is_decided_in_this_method": false}, "notes_on_the_results": {"notes": ["No value is given. The ground state has moments, which a run in PBEsol didn't keep, and this calculation is of the crystal without them.", "Its Fermi surface has features that are too fine for the mesh. There were 2 runs, in which the phonons' mesh, the k-points and the Fermi surface's mesh stood for supercells of the following widths. At 11, 34 and 90 Å, the Fermi surface wasn't well resolved, and λ was 1.01. The run at 11, 34 and 135 Å gave this result. No larger mesh was tried, by our limits on a calculation's runs, memory and time. Its electrons' mean free path would be only a few atomic spacings, where the Boltzmann equation fails. The run's numbers follow all the same. They may be far off.", "By the Boltzmann equation, phonons give a perfect crystal 462 μΩ cm at 300 K.", "Carriers, in r²SCAN: a plasma energy of 1.72 eV, 1.49 states per eV per atom at the Fermi level, and a root mean square speed of 0.11 × 10⁶ m/s. The density of states is averaged over much less than 0.1 eV, and a mean over that range differs from it.", "Scattering: λ = 1.06, and λ_tr = 1.14 with each collision counted by how much it turns the current. Half of λ_tr comes from phonons under 11.4 meV. The lifetime, by Drude's formula, is 3.56 fs.", "In μΩ cm, the resistivity is 1207 λ_tr over the square of the plasma energy in eV, times 0.97 for how fully 300 K excites the phonons, and times 1.03 for the rest: the current favours the states that scatter least, and the bands change within kT of the Fermi level. With only the temperature and the phonons' excitation changed, as in Ziman's formula, it rises by 0.353% per K at 300 K, and falls to 87 μΩ cm at 77 K, where that formula errs high. Half of the resistivity at 77 K comes from phonons under 7.5 meV.", "The mean free path, weighted by the current, is 0.569 nm. That is so short that a real crystal's resistivity would begin to saturate, below this value. A square wire 8 nm wide along an edge of the cubic cell would have 491 μΩ cm, if its walls scatter every electron diffusely. Wires in other directions may differ: in our two tests on cubic metals, they gave up to 7% more in NiAl, and about twice as much in ReO₃.", "By Drude's formula, the resistivity is scaled from the plasma energy on the Fermi surface's mesh to the converged one. The mean free path isn't scaled, and its change with the mesh isn't given. With an eighth of the points on the mesh for the Fermi surface, the resistivity comes out 4% higher, and the wire's differs by 1%. The density of states on the mesh for the Fermi surface is 11% below the converged one, so λ is probably about as much too low. These numbers are from the run at 11, 34 and 135 Å. The phonons were calculated directly at only some of the wavevectors that would double the primitive cell, so an instability there could be missed. They are only interpolated at q = (0.5, 0.5, 0.5) in the reciprocal axes of the cell that is given.", "The Fermi level lies on a narrow peak, where the density of states is 26% above its mean over about 0.2 eV either way. The smeared phonons don't feel that peak, and scattering would wash it out, so λ may be too high. Spin fluctuations are left out, and if they are strong here they would add to the resistivity.", "The remaining notes are on the crystal's structure and ground state.", "The magnetic order is undecided, since the lowest states are too close to rank with confidence. DFT often gives a metal weak moments that the real one lacks, so this one's may not be real."]}, "run_times": {"this_property": ["r²SCAN single point (24 atoms, 3×3×3 k-mesh): 11 s on 4 vCPUs (Intel Xeon).", "r²SCAN single point (24 atoms, 7×7×7 k-mesh): 12 s on 16 vCPUs (AMD EPYC).", "r²SCAN relaxation (24 atoms, 5×5×5 k-mesh, 6 steps): 51 s on 16 vCPUs (AMD EPYC).", "r²SCAN DFPT electron–phonon coupling with its ground state, Boltzmann resistivity and Eliashberg equations, 2 runs (24 atoms, 108 k-points, 4-point q-mesh): 6.7 h (2,048-point fine k- and q-mesh) and 9.3 h (6,912-point fine k- and q-mesh) on 60 vCPUs.", "Together these used 962 vCPU-hours."]}}